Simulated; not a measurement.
{"formula": "Na2PuO2Cl4", "space_group": "C2/m", "property": "effective masses", "method": {"name": "r²SCAN without spin–orbit coupling or phonons, as the bare bands' conductivity masses, averaged over each edge's carriers at 300 K", "program": "The DFT code and BoltzTraP2 26.3.1", "known_error": "We have no test on magnets or on bands as narrow as its electrons', whose masses depend strongly on the functional, and whose real carriers often hop as small polarons."}, "notes": ["A carrier's mass is the harmonic mean over directions.", "The distance to the next band is the least at one k-point, among the states within 0.1 eV of the edge.", "A density-of-states mass is that of one band with both spins which would hold as many carriers.", "The moments are held in their order, which a real crystal may have lost at 300 K. Another order, even of nearly the same energy, can halve or double a heavy mass.", "Values are capped at 50 mₑ. A heavier mass is only rough, and the interpolation's noise can make it far too light.", "In reality an actinide's 5f bands are much changed by spin–orbit coupling and by correlation, which are left out, so the figures for any edge that is made of them are only a rough guide.", "Coordinates of k are in the reciprocal axes of the conventional cell.", "The remaining notes are on the crystal's structure and ground state.", "A partly filled 5f shell has several states in r²SCAN, and a calculation can end in one that is up to 0.1 eV per atom above the lowest, with another gap and another ranking of the magnetic orders.", "r²SCAN puts the filled 5f levels of plutonium too high and the empty ones too low, so the real gap may be much wider than r²SCAN's, as it was by 1.5 to 2 eV in our tests of three dioxides.", "r²SCAN can choose the wrong magnetic order, or give one to a crystal that really has none."], "caution": "Some of these results are doubtful; see the notes after them.", "values": {"electron_mass_mₑ": 10, "electron_masses_by_direction_mₑ": {"along b": 3.4, "at 16° from [101]": "over 50", "at 31° from [10−1]": "over 50"}, "electron_density_of_states_mass_mₑ": 14, "effective_density_of_conduction_states_at_300_K_per_cm3": 1.3e+21, "conduction_bottom_at": "zone-boundary point k = (0.5, 0.5, 0)", "distance_to_the_next_conduction_band_of_its_spin_eV": 0.07, "distance_to_the_conduction_bottom_of_the_other_spin_eV": 0.3, "hole_mass_mₑ": 2.8, "hole_masses_by_direction_mₑ": {"along b": 1.2, "at 10° from the normal to the bc plane": 5.7, "at 10° from c": 12}, "hole_density_of_states_mass_mₑ": 2.3, "effective_density_of_valence_states_at_300_K_per_cm3": 8.5e+19, "valence_top_at": "zone-boundary point k = (0, 0, 0.5)", "distance_to_the_next_valence_band_of_its_spin_eV": 0.22, "distance_to_the_valence_top_of_the_other_spin_eV": 0.37}, "structure": {"cell": {"a": 12.2, "b": 7.26, "c": 4.743, "beta": 94.5}, "sites": [["Na", "4i", 0.3145, 0, 0.2613], ["Pu", "2a", 0, 0, 0], ["O", "4i", 0.0857, 0, 0.7264], ["Cl", "8j", 0.1342, 0.2659, 0.2224]], "relaxed_in": "r²SCAN", "starting_structure": "a calculated one, made by putting other elements into a structure from the Materials Project or the Crystallography Open Database and relaxing it with the learned potential PET-OMat"}, "ground_state": {"method": "r²SCAN", "program": "dft", "energy_above_hull_meV_per_atom": 33, "magnetic_order": "ferromagnetic", "kind_of_order_is_decided_in_this_method": false}, "notes_on_the_results": {"notes": ["Electrons, whose edge lies at the zone-boundary point k = (0.5, 0.5, 0): 3.37 mₑ along b, 460 at 16° from [101] and 1200 at 31° from [10−1], with a harmonic mean of 10.0. Their density-of-states mass, that of one band with both spins which would hold as many carriers as all their valleys do, is 13.9 mₑ. At the edge's own wavevector, the next band of its spin lies 0.25 eV higher. Among the states within 0.1 eV of the edge, that vertical distance falls to about 0.07 eV. The other spin's edge lies about 0.30 eV higher.", "The gap of these bands, 1.42 eV, is well under HSE06's, 2.83, so their edges may be other states than the real ones, or have other shapes.", "The remaining notes are on the crystal's structure and ground state.", "The ground state's moments on plutonium are the spins alone, without the orbital moments that spin–orbit coupling brings. The real moments on plutonium, and their order, may be quite different, or they may vanish.", "The magnetic order is undecided, since the lowest states are too close to rank with confidence.", "The gap depends on the order: in r²SCAN and on the same k-points, another state, with opposed spins and no net moment, has a gap that is 0.17 eV wider."]}, "run_times": {"this_property": ["r²SCAN single point with band energies, 6 runs (9 atoms, 256 k-points, spin-polarised): from 21 s (bands at 84 k-points) to 62 s (bands at 320 k-points) on 16 vCPUs, summing to 4.2 min.", "BoltzTraP2, band interpolation and Boltzmann transport (9 atoms, 8 bands, 480 irreducible k-points): 8 s on 4 vCPUs (Intel Xeon).", "Together these used 67 vCPU-minutes."]}}